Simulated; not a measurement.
{"formula": "C6H4IN3", "space_group": "P2_1/c", "property": "refractive index and optical absorption", "method": {"name": "r²SCAN+rVV10 by independent particles, moved to HSE06's gap, without excitons, local fields, phonons or spin–orbit coupling", "program": "dft", "known_error": "In our tests on three crystals of molecules or rare-gas atoms the refractive index was 6 to 9% too high, partly because their relaxed cells are denser than the measured ones."}, "notes": ["Local fields, which are strong in a molecule or a molecular ion, would lower the index most along its bonds, and can halve the birefringence. If p, d or f levels of I form a band edge, spin–orbit coupling mixes them, which can brighten a weak or forbidden transition, though not one that parity forbids, and can shrink the spread between polarisations.", "The onsets rest on HSE06's gap, which is too narrow in such crystals, and leave out excitons, which lower a real edge and so take back much of that error, or reverse it. In our two tests, that gap lay 0.3 and 0.4 eV above the measured edge of absorption.", "Coordinates of k are in the reciprocal axes of the conventional cell.", "The remaining notes are on the crystal's structure and ground state.", "In a crystal of molecules, the gap in r²SCAN+rVV10 was typically 35 to 45% narrower than by G₀W₀ in our tests."], "values": {"refractive_index_at_long_wavelengths": 1.97, "electronic_permittivity": 3.9, "refractive_index_at_589_nm": 2.06, "refractive_index_at_589_nm_by_polarisation": {"at 21° from c": 1.64, "along b": 2.21, "at 23° from a": 2.26}, "birefringence_at_long_wavelengths": 0.543, "birefringence_at_589_nm": 0.628, "abbe_number": 15, "onset_of_direct_absorption_at_1_per_μm_eV": 3.82, "onset_above_band_gap_eV": 0.15, "onset_of_direct_absorption_at_10_per_μm_eV": 3.95, "direct_absorption_at_589_nm_per_μm": 0, "efficiency_of_an_ideal_solar_cell_0.5_μm_thick_by_direct_absorption_percent": 0.2}, "structure": {"cell": {"a": 6.475, "b": 13.359, "c": 7.592, "beta": 92.64}, "sites": [["C", "4e", 0.0337, 0.1498, 0.1197], ["C", "4e", 0.0494, 0.651, 0.9436], ["C", "4e", 0.1394, 0.1766, 0.632], ["C", "4e", 0.139, 0.0623, 0.1675], ["C", "4e", 0.1609, 0.6766, 0.4545], ["C", "4e", 0.1999, 0.7244, 0.9888], ["H", "4e", 0.0843, 0.573, 0.9683], ["H", "4e", 0.0857, 0.514, 0.6603], ["H", "4e", 0.2764, 0.6195, 0.4824], ["H", "4e", 0.3469, 0.7018, 0.05], ["N", "4e", 0.1787, 0.2239, 0.1589], ["N", "4e", 0.3303, 0.0865, 0.2273], ["N", "4e", 0.3589, 0.1838, 0.2248], ["I", "4e", 0.3663, 0.0709, 0.7032]], "relaxed_in": "r²SCAN+rVV10", "starting_structure": "a measured one from the Crystallography Open Database"}, "ground_state": {"method": "r²SCAN+rVV10", "program": "dft", "energy_above_hull_meV_per_atom": 394, "magnetic_order": "none"}, "notes_on_the_results": {"notes": ["Every transition is moved up by 0.69 eV, which makes the least direct gap 3.82 eV, as in HSE06. The band gap in HSE06 is 3.67 eV, and without phonons nothing is absorbed between the two.", "The transition across r²SCAN+rVV10's least direct gap, at the zone-boundary point k = (0.5, 0, 0), is weak: its Kane energy 2|p|²/m is 0.57 eV, as a mean over polarisations. The first transition at that point whose mean Kane energy is 1 eV or more lies 0.47 eV higher.", "Some polarisation reaches 1 per μm at 3.82 eV, and at 4.06 eV all of them do, a spread of 0.24 eV. The first polarisation lies along b and the last at 9° from c, 90° apart.", "Up to 11 eV, the mean ε₂, smoothed by 0.1 eV, has 7 peaks, of which the lowest in energy and the most prominent are 4.6 at 4.2 eV, 4.3 at 4.8 eV, 4.8 at 6.1 eV and 3.4 at 10.5 eV."]}, "run_times": {"this_property": ["HSE06 single point with band energies (56 atoms, 18 k-points, bands at 7 k-points): 29 s on 32 vCPUs (AMD EPYC).", "r²SCAN+rVV10 single point with independent-particle optics (56 atoms, 36 k-points, 18-point k-mesh for the optics, 269 bands, k·p interpolation between the k-points): 49 s on 16 vCPUs (AMD EPYC).", "r²SCAN+rVV10 single point with independent-particle optics (56 atoms, 36 k-points, 1 k-point for the optics, 82 empty bands): 31 s on 16 vCPUs (AMD EPYC).", "Together these used 37 vCPU-minutes."]}}